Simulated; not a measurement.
{"series": "The ions of ZrH3X, in the gas", "what_changes": "the ligand X", "about": "These values are gathered from the members' own records, and the series may have further members that aren't given here. A pair of members is compared in the methods that have both. The methods disagree on it if two put it in opposite orders, each by more than any stated margin, and it's otherwise too close to tell if one is within that margin. Signs are counted likewise. A percentage is null where the mean size is within the margin. Agreement between methods doesn't show that they're right.", "quantities": [{"quantity": "the vertical ionisation energy, in eV", "methods_and_checks": ["Single points in PySCF, in a triple-zeta basis with diffuse functions (quadruple zeta for CCSD(T)), on ωB97X-D3(BJ) structures, with a shared spin–orbit shift and, unless the value is vertical, zero-point energy. A member may never have been made. The check that follows covers only the members that are marked as within it. On 24 measured vertical ionisation energies of transition metals' compounds (d⁰ and d¹⁰ halides and oxides, metallocenes and two carbonyls), ωB97M-V is off by a mean of 0.22 eV (2.3%), which passes the limit of 5% that was set beforehand, as do its trends."], "members": [{"member": "ZrCpH3 (X = Cp)", "ωB97M-V": 9.7, "PBE0-D3(BJ)": 9.45, "r²SCAN-D4": 9.25, "B2GP-PLYP-D3(BJ)": 9.74, "CCSD(T)": 9.76}, {"member": "ZrH4 (X = H)", "ωB97M-V": 10.98, "PBE0-D3(BJ)": 10.7, "r²SCAN-D4": 10.56, "B2GP-PLYP-D3(BJ)": 10.98, "CCSD(T)": 11.02}, {"member": "ZrH3Cl (X = Cl)", "ωB97M-V": 11.12, "PBE0-D3(BJ)": 10.8, "r²SCAN-D4": 10.62, "B2GP-PLYP-D3(BJ)": 11.06, "CCSD(T)": 11.07}, {"member": "ZrH3(SH) (X = SH, sulfanyl)", "ωB97M-V": 10.41, "PBE0-D3(BJ)": 10.12, "r²SCAN-D4": 9.98, "B2GP-PLYP-D3(BJ)": 10.39, "CCSD(T)": 10.45}], "agreement": {"margin": 0.05, "all methods": {"on_each_member's_sign": {"agree": 4, "disagree": 0}, "on_each_pair's_order": {"agree": 5, "disagree": 0, "too_close_to_tell": 1}}, "PBE0-D3(BJ) against ωB97M-V": {"on_each_member's_sign": {"agree": 4, "disagree": 0}, "on_each_pair's_order": {"agree": 6, "disagree": 0}, "mean_difference": -0.285, "mean_absolute_difference_as_percent_of_the_mean_size": 2.7, "mean_absolute_difference_in_changes_between_members_as_percent_of_their_mean_size": 4.6}, "r²SCAN-D4 against ωB97M-V": {"on_each_member's_sign": {"agree": 4, "disagree": 0}, "on_each_pair's_order": {"agree": 6, "disagree": 0}, "mean_difference": -0.45, "mean_absolute_difference_as_percent_of_the_mean_size": 4.3, "mean_absolute_difference_in_changes_between_members_as_percent_of_their_mean_size": 5.4}, "B2GP-PLYP-D3(BJ) against ωB97M-V": {"on_each_member's_sign": {"agree": 4, "disagree": 0}, "on_each_pair's_order": {"agree": 6, "disagree": 0}, "mean_difference": -0.01, "mean_absolute_difference_as_percent_of_the_mean_size": 0.3, "mean_absolute_difference_in_changes_between_members_as_percent_of_their_mean_size": 6.6}, "CCSD(T) against ωB97M-V": {"on_each_member's_sign": {"agree": 4, "disagree": 0}, "on_each_pair's_order": {"agree": 5, "disagree": 0, "too_close_to_tell": 1}, "mean_difference": 0.0225, "mean_absolute_difference_as_percent_of_the_mean_size": 0.5, "mean_absolute_difference_in_changes_between_members_as_percent_of_their_mean_size": 6.8}}}, {"quantity": "the adiabatic ionisation energy, in eV", "methods_and_checks": ["Single points in PySCF, in a triple-zeta basis with diffuse functions (quadruple zeta for CCSD(T)), on ωB97X-D3(BJ) structures, with a shared spin–orbit shift and, unless the value is vertical, zero-point energy. A member may never have been made. Each ion has the lowest form that any start reached. Other isomers weren't searched for, and may lie lower. The check that follows covers only the members that are marked as within it. On 23 measured adiabatic ionisation energies of transition metals' compounds (small oxides, carbonyls, Cp compounds and three monofluorides), ωB97M-V is off by a mean of 0.22 eV (2.9%), which passes the limit of 5% that was set beforehand, as do its trends."], "members": [{"member": "ZrCpH3 (X = Cp)", "note": "ZrCpH3⁺ has 1 new H–H contact at a bonding distance (0.80 Å). So this value isn't comparable with an intact ion's.", "ωB97M-V": 7.26, "PBE0-D3(BJ)": 7.06, "r²SCAN-D4": 7.1, "B2GP-PLYP-D3(BJ)": 7.21, "CCSD(T)": 7.29}, {"member": "ZrH4 (X = H)", "note": "ZrH4⁺ has 1 new H–H contact at a bonding distance (0.82 Å). So this value isn't comparable with an intact ion's.", "ωB97M-V": 8.24, "PBE0-D3(BJ)": 8.09, "r²SCAN-D4": 8.18, "B2GP-PLYP-D3(BJ)": 8.27, "CCSD(T)": 8.33}, {"member": "ZrH3Cl (X = Cl)", "note": "ZrH3Cl⁺ has 1 new H–H contact at a bonding distance (0.78 Å). So this value isn't comparable with an intact ion's.", "ωB97M-V": 8.29, "PBE0-D3(BJ)": 8.19, "r²SCAN-D4": 8.2, "B2GP-PLYP-D3(BJ)": 8.27, "CCSD(T)": 8.35}, {"member": "ZrH3(SH) (X = SH, sulfanyl)", "note": "ZrH3(SH)⁺ has 1 new H–H contact at a bonding distance (0.78 Å). So this value isn't comparable with an intact ion's.", "ωB97M-V": 8.09, "PBE0-D3(BJ)": 7.97, "r²SCAN-D4": 7.97, "B2GP-PLYP-D3(BJ)": 8.05, "CCSD(T)": 8.14}], "agreement": {"margin": 0.05, "all methods": {"on_each_member's_sign": {"agree": 4, "disagree": 0}, "on_each_pair's_order": {"agree": 5, "disagree": 0, "too_close_to_tell": 1}}, "PBE0-D3(BJ) against ωB97M-V": {"on_each_member's_sign": {"agree": 4, "disagree": 0}, "on_each_pair's_order": {"agree": 5, "disagree": 0, "too_close_to_tell": 1}, "mean_difference": -0.143, "mean_absolute_difference_as_percent_of_the_mean_size": 1.8, "mean_absolute_difference_in_changes_between_members_as_percent_of_their_mean_size": 10.2}, "r²SCAN-D4 against ωB97M-V": {"on_each_member's_sign": {"agree": 4, "disagree": 0}, "on_each_pair's_order": {"agree": 5, "disagree": 0, "too_close_to_tell": 1}, "mean_difference": -0.108, "mean_absolute_difference_as_percent_of_the_mean_size": 1.3, "mean_absolute_difference_in_changes_between_members_as_percent_of_their_mean_size": 10.2}, "B2GP-PLYP-D3(BJ) against ωB97M-V": {"on_each_member's_sign": {"agree": 4, "disagree": 0}, "on_each_pair's_order": {"agree": 5, "disagree": 0, "too_close_to_tell": 1}, "mean_difference": -0.02, "mean_absolute_difference_as_percent_of_the_mean_size": 0.4, "mean_absolute_difference_in_changes_between_members_as_percent_of_their_mean_size": 8.0}, "CCSD(T) against ωB97M-V": {"on_each_member's_sign": {"agree": 4, "disagree": 0}, "on_each_pair's_order": {"agree": 5, "disagree": 0, "too_close_to_tell": 1}, "mean_difference": 0.0575, "mean_absolute_difference_as_percent_of_the_mean_size": 0.7, "mean_absolute_difference_in_changes_between_members_as_percent_of_their_mean_size": 5.9}}}, {"quantity": "the adiabatic electron affinity, in eV", "methods_and_checks": ["Single points in PySCF, in a triple-zeta basis with diffuse functions (quadruple zeta for CCSD(T)), on ωB97X-D3(BJ) structures, with a shared spin–orbit shift and, unless the value is vertical, zero-point energy. A member may never have been made. Each ion has the lowest form that any start reached. Other isomers weren't searched for, and may lie lower. The check that follows covers only the members that are marked as within it. On 36 measured adiabatic electron affinities of transition metals' compounds (mostly oxides and carbonyls, with only two halides), ωB97M-V is off by a mean of 0.20 eV (9.8%), which passes the limit of 12% that was set beforehand, as do its trends."], "members": [{"member": "ZrCpH3 (X = Cp)", "ωB97M-V": 0.67, "PBE0-D3(BJ)": 0.66, "r²SCAN-D4": 0.7, "B2GP-PLYP-D3(BJ)": 0.57, "CCSD(T)": 0.66}, {"member": "ZrH4 (X = H)", "note": "It's within the check.", "ωB97M-V": 0.99, "PBE0-D3(BJ)": 0.95, "r²SCAN-D4": 0.97, "B2GP-PLYP-D3(BJ)": 0.87, "CCSD(T)": 0.94}, {"member": "ZrH3Cl (X = Cl)", "ωB97M-V": 1.2, "PBE0-D3(BJ)": 1.16, "r²SCAN-D4": 1.16, "B2GP-PLYP-D3(BJ)": 1.09, "CCSD(T)": 1.15}, {"member": "ZrH3(SH) (X = SH, sulfanyl)", "ωB97M-V": 1.22, "PBE0-D3(BJ)": 1.19, "r²SCAN-D4": 1.19, "B2GP-PLYP-D3(BJ)": 1.1, "CCSD(T)": 1.17}], "agreement": {"margin": 0.05, "all methods": {"on_each_member's_sign": {"agree": 4, "disagree": 0}, "on_each_pair's_order": {"agree": 5, "disagree": 0, "too_close_to_tell": 1}}, "PBE0-D3(BJ) against ωB97M-V": {"on_each_member's_sign": {"agree": 4, "disagree": 0}, "on_each_pair's_order": {"agree": 5, "disagree": 0, "too_close_to_tell": 1}, "mean_difference": -0.03, "mean_absolute_difference_as_percent_of_the_mean_size": 2.9, "mean_absolute_difference_in_changes_between_members_as_percent_of_their_mean_size": 5.4}, "r²SCAN-D4 against ωB97M-V": {"on_each_member's_sign": {"agree": 4, "disagree": 0}, "on_each_pair's_order": {"agree": 5, "disagree": 0, "too_close_to_tell": 1}, "mean_difference": -0.015, "mean_absolute_difference_as_percent_of_the_mean_size": 2.9, "mean_absolute_difference_in_changes_between_members_as_percent_of_their_mean_size": 11.8}, "B2GP-PLYP-D3(BJ) against ωB97M-V": {"on_each_member's_sign": {"agree": 4, "disagree": 0}, "on_each_pair's_order": {"agree": 5, "disagree": 0, "too_close_to_tell": 1}, "mean_difference": -0.112, "mean_absolute_difference_as_percent_of_the_mean_size": 11.0, "mean_absolute_difference_in_changes_between_members_as_percent_of_their_mean_size": 3.8}, "CCSD(T) against ωB97M-V": {"on_each_member's_sign": {"agree": 4, "disagree": 0}, "on_each_pair's_order": {"agree": 5, "disagree": 0, "too_close_to_tell": 1}, "mean_difference": -0.04, "mean_absolute_difference_as_percent_of_the_mean_size": 3.9, "mean_absolute_difference_in_changes_between_members_as_percent_of_their_mean_size": 6.5}}}, {"quantity": "the peak of the total cross section for ionisation by electrons, in Å²", "methods_and_checks": ["The binary-encounter-Bethe (BEB) model, on PySCF's Hartree–Fock orbitals with its threshold moved to DFT's ionisation energy, or on G₀W₀'s levels from ωB97X-D3(BJ). Both have core potentials beyond Ne. On 1 measured peak cross section of a transition metal's compound, BEB on Hartree–Fock's levels is off by 0.30 Å² (2.0%), but that is too few to judge."], "members": [{"member": "ZrCpH3 (X = Cp)", "BEB on Hartree–Fock's levels": 16.1, "BEB on G₀W₀'s levels": 18.2}, {"member": "ZrH4 (X = H)", "BEB on Hartree–Fock's levels": 7.1, "BEB on G₀W₀'s levels": 7.16}, {"member": "ZrH3Cl (X = Cl)", "BEB on Hartree–Fock's levels": 9.0, "BEB on G₀W₀'s levels": 9.64}, {"member": "ZrH3(SH) (X = SH, sulfanyl)", "BEB on Hartree–Fock's levels": 9.73, "BEB on G₀W₀'s levels": 10.7}], "agreement": {"BEB on G₀W₀'s levels against BEB on Hartree–Fock's levels": {"on_each_member's_sign": {"agree": 4, "disagree": 0}, "on_each_pair's_order": {"agree": 6, "disagree": 0}, "mean_difference": 0.942, "mean_absolute_difference_as_percent_of_the_mean_size": 9.0, "mean_absolute_difference_in_changes_between_members_as_percent_of_their_mean_size": 23.3}}}, {"quantity": "the mean static electronic polarisability, in Å³", "methods_and_checks": ["ωB97M-V without its VV10 term, in PySCF, with all electrons in x2c-TZVPPall and diffuse functions. The polarisability is the electronic part alone, from the dipole in small static fields. The check that follows covers only the members that are marked as within it. On 16 measured polarisabilities (of hydrides, halides, three metallocenes and OsO4), ωB97M-V is off by a mean of 0.31 Å³ (3.6%), which passes the limit of 6% that was set beforehand, as do its trends."], "members": [{"member": "ZrCpH3 (X = Cp)", "ωB97M-V": 14.7}, {"member": "ZrH4 (X = H)", "ωB97M-V": 7.71}, {"member": "ZrH3Cl (X = Cl)", "ωB97M-V": 9.29}, {"member": "ZrH3(SH) (X = SH, sulfanyl)", "ωB97M-V": 10.6}]}]}